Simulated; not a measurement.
{"formula": "CeCo2P2", "space_group": "I4/mmm", "property": "orbital make-up of the electronic states", "method": {"name": "r²SCAN, with Löwdin's projections of the states", "program": "our DFT code", "known_error": "In our tests on 61 crystals, our DFT code and VASP agreed within 0.05 eV on a centre and 1 point on a share nine times in ten, but another choice of orbitals often changes a share by 10 to 60% of itself, and typically moves a centre by 0.1 eV, or by 0.3 for an early metal's d and 0.7 for a metal's p."}, "notes": ["Our DFT code projects the states on free atoms' orbitals, made orthogonal by Löwdin's method, and our own script averages over energy, so counts and shares are approximate.", "A shell's centre is the mean energy of the middle 80% of its filled states, over all its element's atoms, and its marks are the means around their 10% and 90% points. Its count includes its share of the bonds, so a formally empty shell has one too.", "Energies are from the Fermi level, and states are counted down to −12 eV, or −17 for Ce 5d and P 3p. A shell may have gaps between its marks, so its centre is a mean and needn't be a level. Weight in a distant band can pull a mark far out, and the centre too.", "Densities of states are of both spins, and are converged to about 5%, except beside narrow peaks and in dips. Those at the Fermi level are averaged over about 0.1 eV, so beside a steep edge they take in its tail.", "The rest of the states lies in shells that aren't named, such as most elements' outer s, or in no orbital, as between the atoms. Most metals' empty p shells aren't projected on, so their neighbours' counts and shares take in part of that weight.", "The d shell of Ce is wide enough to take in part of the neighbours' states, so its weight in the filled states and at the Fermi level can be too high.", "These states are calculated without spin–orbit coupling, which would split Ce 4f.", "The remaining notes are on the crystal's structure and ground state.", "r²SCAN leaves the 4f electron of trivalent Ce at the Fermi level, which can make an insulator a metal. A partly filled 4f shell has several states in r²SCAN, and a calculation can end in one that is up to 0.1 eV per atom above the lowest.", "r²SCAN can give a metal moments that are too large, or that the real one lacks, and can choose the wrong order."], "caution": "The crystal's structure or ground state is in some doubt; see the notes after the results.", "structure": {"cell": {"a": 3.901, "c": 9.407}, "sites": [["Ce", "2a", 0, 0, 0], ["Co", "4d", 0, 0.5, 0.25], ["P", "4e", 0, 0, 0.3693]], "relaxed_in": "r²SCAN", "starting_structure": "a calculated one from the Materials Project"}, "values": {"filled_shells": {"Ce 5d": {"electrons_per_atom": 2.6, "centre_eV": null, "lower_mark_eV": null, "upper_mark_eV": -0.6}, "Ce 4f": {"electrons_per_atom": 1.1, "centre_eV": -0.79, "lower_mark_eV": -3.3, "upper_mark_eV": -0.1}, "Co 3d": {"electrons_per_atom": 7.9, "centre_eV": -2.31, "lower_mark_eV": -4.7, "upper_mark_eV": -0.8}, "P 3p": {"electrons_per_atom": 3.5, "centre_eV": -4.86, "lower_mark_eV": -6.9, "upper_mark_eV": -2.0}}, "states_at_the_fermi_level_per_eV_per_atom": 0.2, "mean_states_per_eV_per_atom_in_ranges_from_the_fermi_level": {"−1.5 to 0 eV": 0.94, "−0.3 to 0 eV": 0.51, "0 to 0.3 eV": 0.23, "0 to 1.5 eV": 2.06}, "shares_at_the_fermi_level_percent": {"Ce 4f": 66, "Co 3d": 16, "P 3p": 7, "Ce 5d": 7, "the rest": 4}, "states_at_the_fermi_level_per_eV_per_atom_of_its_element": {"Ce 5d": 0.067, "Ce 4f": 0.66, "Co 3d": 0.08, "P 3p": 0.035}}, "ground_state": {"method": "r²SCAN", "program": "our DFT code", "energy_above_hull_meV_per_atom": 0, "magnetic_order": "antiferromagnetic"}, "notes_on_the_results": {"notes": ["Part of Ce 5d lies far down, among the s bands, which pull its lower mark down to −10.2 eV, and can pull its centre too, which comes out at −3.51 eV, so neither is given as a value.", "Within 1.5 eV of the Fermi level the density of states, per eV and atom and averaged over about 0.1 eV, is highest (4.59) at +0.80 eV. It stays above half of that from +0.48 to +1.08 eV. Within 1.5 eV of the Fermi level it is lowest (0.17) at +0.05 eV.", "The remaining notes are on the crystal's structure and ground state.", "The ground state's bands, in r²SCAN, touch or overlap only slightly, and that functional can close a real gap."]}, "run_times": {"this_property": ["Our DFT code, r²SCAN single point with density of states (10 atoms, 324 k-points, 2,023-point k-mesh for the density of states, spin-polarised): 70 s on 16 vCPUs (AMD EPYC)."]}}